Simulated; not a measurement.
{"formula": "NaCa2Al2(PO4)2(OH)F4·2H2O", "space_group": "P2_1/m", "property": "band gap under pressure", "method": {"name": "r²SCAN, from cells of slightly less and more volume with the shape and atoms relaxed, at 0 K", "program": "dft", "known_error": "In our tests of r²SCAN on nine mostly stiff crystals without moments, the gap's dE/d ln V was on average 1.0 eV from the measured one and its dE/dP 7 meV per GPa, though a soft crystal's error per GPa can be many times that."}, "notes": ["The remaining notes are on the crystal's structure and ground state.", "The gap in r²SCAN is typically 20 to 30% too narrow, by our tests."], "structure": {"cell": {"a": 5.434, "b": 10.684, "c": 9.465, "beta": 105.44}, "sites": [["Na", "2e", 0.2077, 0.25, 0.1886], ["Ca", "4f", 0.2415, 0.5828, 0.645], ["Al", "4f", 0.2257, 0.5938, 0.2418], ["H", "2e", 0.9642, 0.25, 0.6416], ["H", "4f", 0.1729, 0.5184, 0.9387], ["H", "4f", 0.2268, 0.1214, 0.895], ["P", "2e", 0.3697, 0.25, 0.5448], ["P", "2e", 0.6417, 0.25, 0.0097], ["O", "2e", 0.0816, 0.25, 0.4724], ["O", "2e", 0.3517, 0.25, 0.9741], ["O", "2e", 0.5219, 0.25, 0.4291], ["O", "2e", 0.7646, 0.25, 0.1763], ["O", "2e", 0.8977, 0.25, 0.728], ["O", "4f", 0.1326, 0.0421, 0.8558], ["O", "4f", 0.2612, 0.6337, 0.0565], ["O", "4f", 0.4414, 0.1317, 0.6443], ["F", "4f", 0.1401, 0.5317, 0.4035], ["F", "4f", 0.3396, 0.0587, 0.214]], "relaxed_in": "r²SCAN", "starting_structure": "a measured one from the Crystallography Open Database"}, "values": {"gap_slope_with_pressure_meV_per_GPa": 82.5, "gap_slope_with_log_volume_eV": -6.76, "least_direct_gap_slope_with_log_volume_eV": -6.76, "hydrostatic_bulk_modulus_GPa": 82.0}, "ground_state": {"method": "r²SCAN", "program": "dft", "energy_above_hull_meV_per_atom": 0, "band_gap_eV": 6.43, "magnetic_order": "none"}, "notes_on_the_results": {"notes": ["With 2% less and more volume (steps of 0.02 in ln V), and the shape and atoms relaxed, the pressure changes by +1.73 and −1.55 GPa, which is a bulk modulus of 82.0 GPa. Each 1% of volume changes a by 0.44%, b by 0.30% and c by 0.27%, and the angles too.", "The r²SCAN gap changes by +137 meV when squeezed and by −134 meV when stretched, so dE/d ln V is −6.76 eV and dE/dP is 82.5 meV per GPa.", "The gap stays direct, so the least direct gap has nearly the same slope."]}, "run_times": {"this_property": ["r²SCAN relaxation in a fixed cell, 7 runs (54 atoms, 72 k-points): from 25 s (4 steps) to 66 s (8 steps) on 16 vCPUs (AMD EPYC), summing to 5.2 min.", "r²SCAN single point with band energies, 3 runs (54 atoms, 24 k-points, bands at 72 k-points): 30 to 35 s each on 16 vCPUs (AMD EPYC), summing to 97 s.", "Together these used 1.8 vCPU-hours."]}}